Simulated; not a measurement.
{"formula": "Y(NH3)Br3", "space_group": "P-1", "property": "relaxed structure and formation energy", "method": {"name": "r²SCAN+rVV10", "program": "dft", "known_error": "On molecular and organic crystals with hydrogen in our tests, none with a Hubbard U, it put 14 formation energies 0.1 eV per atom below their measured enthalpies, and made volumes 5% too small, on average. Its competing phases and elements may have used any of our builds. Put on one zero, their energies agreed within 0.13 meV per atom in nine of ten, but about one magnetic run in fifty ended in another state."}, "notes": ["The hull is built from a list of measured and predicted phases of these elements, in the same method. Most of those were relaxed by a learned potential and then loosely by DFT, which in a few left the potential's cell as it was.", "In our tests the cohesive energies of 22 transition metals missed by 0.4 eV per atom on average, and a compound carries its elements' errors in proportion.", "The formation energy leaves out zero-point energy, which matters with so much hydrogen, and in our tests those of compounds rich in N–H bonds lay 0.06 to 0.19 eV per atom below their measured enthalpies.", "A label such as Y1 counts that element's sites, in the structure's order.", "Our list of phases has no other structure of this formula, so none was compared.", "The gap in r²SCAN+rVV10 is typically 20 to 30% too narrow, by our tests."], "values": {"formation_energy_eV_per_atom": -1.315, "energy_above_hull_meV_per_atom": 2, "cohesive_energy_eV_per_atom": 3.89, "band_gap_eV": 4.26, "gap_is_direct": true, "least_direct_gap_eV": 4.26, "density_g_per_cm3": 3.44, "volume_Å3_per_atom": 20.83, "magnetic_order": "none", "dimensions_of_bonding": 1, "is_polar": false, "nearest_neighbours_Å": {"N–H": 1.02, "Y–N": 2.41, "H–Br": 2.48, "Y–Br": 2.7}, "neighbours": {"Y1 and Y2": "1 N at 2.41 Å and 5 Br at 2.70 to 2.87 Å [YNBr₅ octahedron, angles 83 to 98°]", "N1 and N2": "3 H at 1.02 Å and 1 Y at 2.41 Å", "H1": "1 N at 1.02 Å, facing 1 Br at 2.97 Å (N–H···Br 137°)", "H2 and H3": "1 N at 1.02 Å, facing 1 Br at 2.48 to 2.50 Å (N–H···Br 176 to 179°)", "H4 and H5": "1 N at 1.02 Å, facing 1 Br at 2.50 to 2.52 Å (N–H···Br 171 to 175°)", "H6": "1 N at 1.02 Å, facing 1 Br at 3.06 Å (N–H···Br 129°, beyond van der Waals contact)", "Br1, Br2, Br5 and Br6": "2 Y at 2.79 to 2.87 Å (93 to 95° apart)", "Br3 and Br4": "2 H at 2.48 to 2.52 Å (bonded to other atoms) and 1 Y at 2.70 Å"}, "lowest_mixture_of_other_formulas": [{"formula": "Y(NH3)2Br3", "space_group": "P-1", "share_of_atoms": 0.75, "formation_energy_eV_per_atom": -1.046, "structure_is_by_analogy": true}, {"formula": "YBr3", "space_group": "C2/m", "share_of_atoms": 0.25, "formation_energy_eV_per_atom": -2.13, "structure_is_from": "the Materials Project"}], "energy_above_that_mixture_meV_per_atom": 2}, "structure": {"cell": {"a": 7.545, "b": 9.788, "c": 9.778, "alpha": 73.03, "beta": 78.57, "gamma": 77.18}, "sites": [["Y", "2i", 0.0765, 0.2, 0.4446], ["Y", "2i", 0.4034, 0.305, 0.0484], ["N", "2i", 0.2841, 0.2875, 0.5434], ["N", "2i", 0.2949, 0.8004, 0.0481], ["H", "2i", 0.1903, 0.7752, 0.0134], ["H", "2i", 0.2724, 0.3981, 0.5104], ["H", "2i", 0.2646, 0.2614, 0.654], ["H", "2i", 0.271, 0.7672, 0.1586], ["H", "2i", 0.2741, 0.9113, 0.0222], ["H", "2i", 0.4189, 0.2479, 0.5144], ["Br", "2i", 0.086, 0.4372, 0.2025], ["Br", "2i", 0.0977, 0.9537, 0.6796], ["Br", "2i", 0.2399, 0.6682, 0.4291], ["Br", "2i", 0.2171, 0.181, 0.9217], ["Br", "2i", 0.4086, 0.071, 0.2957], ["Br", "2i", 0.4049, 0.5567, 0.8214]], "relaxed_in": "r²SCAN+rVV10", "before_relaxation": {"source": "a guess, made by putting other elements into another crystal's structure, and relaxing or resizing it with learned potentials", "space_group": "P-1", "cell": {"a": 7.854, "b": 10.056, "c": 10.125, "alpha": 72.96, "beta": 77.36, "gamma": 80.18}, "sites": [["Y", "2i", 0.0748, 0.1988, 0.4453], ["Y", "2i", 0.4015, 0.3043, 0.0509], ["N", "2i", 0.266, 0.299, 0.5409], ["N", "2i", 0.3099, 0.7958, 0.0466], ["H", "2i", 0.2074, 0.7686, 0.0174], ["H", "2i", 0.2447, 0.4061, 0.5142], ["H", "2i", 0.2499, 0.2684, 0.648], ["H", "2i", 0.2855, 0.7675, 0.1539], ["H", "2i", 0.2963, 0.903, 0.0177], ["H", "2i", 0.3963, 0.2753, 0.506], ["Br", "2i", 0.0943, 0.4234, 0.2025], ["Br", "2i", 0.0971, 0.9564, 0.6698], ["Br", "2i", 0.2208, 0.6766, 0.427], ["Br", "2i", 0.243, 0.1758, 0.919], ["Br", "2i", 0.4, 0.0867, 0.2993], ["Br", "2i", 0.402, 0.554, 0.8339]]}}, "notes_on_the_results": {"notes": ["DFT reaches this structure both by itself and after a learned potential has taken the relaxation's first steps. No distortion of lower symmetry was looked for, except any that an order of spins or orbitals brings, so the crystal may be unstable against one.", "Through its 1 N and 5 Br, each Y shares edges with 2 Y.", "The strongest bonds, judged by their lengths, form chains, and the shortest contact between those is H–Br at 2.48 Å. Between atoms other than H it is N–Br at 3.50 Å.", "The formation energy is relative to hcp Y (ferromagnetic in r²SCAN+rVV10, unlike the real metal; the moments lower that metal by about 40 meV per Y atom), N₂ molecules, H₂ molecules and solid Br₂.", "The relaxed crystal is itself among the listed phases, one built by analogy with a form of ScNH₃Br₃.", "No moments survive from a start with parallel spins.", "The band gap is direct, at a point near k = (0, 0.13, 0.13). The valence bands are as high at Γ, to within 0.01 eV. Here k is in the reciprocal axes of the conventional cell."]}, "run_times": {"relaxation_and_ground_state": ["The learned potential PET-MAD, first guess at the structure, which DFT may not use (32 atoms): 18 s on 4 vCPUs (AMD EPYC).", "r²SCAN+rVV10 single point, 2 runs (32 atoms, 12 k-points, spin-polarised): 8 to 16 s each on 16 vCPUs.", "r²SCAN+rVV10 relaxation, 4 runs (32 atoms): from 9 s (8 k-points, 6 steps) to 27 s (64 k-points, 2 steps) on 16 vCPUs, summing to 67 s.", "r²SCAN+rVV10 single point with band energies, 2 runs (32 atoms, 18 k-points): 14 s (bands at 23 k-points) and 29 s (bands at 95 k-points) on 16 vCPUs (Intel Xeon).", "Together these used 37 vCPU-minutes."]}}